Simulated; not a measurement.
{"title": "Diffusion of C through TiN, as an interstitial", "series": ["C in conducting nitrides, between the sites", "Light impurities in TiN, between the sites"], "method": "Plane-wave PAW DFT in VASP 6.6.1, in a neutral periodic cell of the ideal crystal, of fixed size, with no spin–orbit coupling. The supercells have no spin, though PBEsol tested the guest's main structures for a moment. The learned potentials PET-OMat-S 1.0 and PET-MAD-S 1.6 proposed structures and shaped the optimiser's steps, and give none of the values. r²SCAN relaxed them with quicker settings: a coarse 2×2×2 k-mesh, a smearing of 0.2 eV, a cutoff of 400 eV, and softer PAW datasets, some with fewer semicore shells. Those also gave the guest's force constants, by central differences with the host held still. Its final energies are single points at 500 eV, with the recommended or harder datasets, on a 5×5×5 mesh in the coarse mesh's density (Harris's energy), extrapolated from a smearing of 0.1 eV to none. For those each structure was given any symmetry that it had within 0.1 Å, and stretched to those datasets' lattice, which was relaxed at 800 eV. r²SCAN+rVV10, PBEsol and RPBE gave single points at those structures on the coarse mesh, stretched to each one's own lattice (for r²SCAN+rVV10 only to first order, by the pressure), and take r²SCAN's correction for the mesh and its force constants. Each relaxed its own gases and elements.", "search": "Between them the potentials found 27 forms and tried 229 paths. r²SCAN's runs on those that could matter numbered 57 for single points, 4 for relaxations and 8 for searches for saddles. Each new saddle that converged was followed down to its ends. Twenty random cases were searched again, harder and from another seed but with the same potentials. They gave no path that was over 0.02 eV (1%) lower. The guest may push out a host atom that stays near, but the crystal has no other defect. In a real film, grain boundaries are often much faster than the lattice.", "definitions": "A migration barrier is the highest saddle of the lowest path found on which the guest can travel without end in those directions, over its lowest form. Directions are on the conventional cell's three axes. The diffusivity is a lone interstitial's, from harmonic transition-state theory for each hop found, summed over the crystal's network of them. It counts only the guest's own vibrations, and leaves out the host's, tunnelling, recrossing, expansion, melting and changes of phase. The theory fails where a barrier is under a few kT, and an error of 0.1 eV is 0.75 decades at 400 °C. The activation energy and D₀ are those of the tangent to ln D against 1/kT. The permeability is the interstitials' steady flux times a film's thickness, with 1 bar of each named gas on one side and no guest on the other. It assumes a dilute solution, surfaces in equilibrium with the gases, and that no compound of the guest forms, so under a reactive gas it's only a coefficient, to be scaled down to the guest's real activity. A relaxation volume is the defect's swelling of the crystal at a fixed shape: the rise in the cell's pressure times its volume, over the bulk modulus for an even scaling of the perfect crystal. A free crystal's can differ much where the crystal is anisotropic or its atoms shift under pressure, and a small one even in sign. The strain energy is roughly what the even swelling would release, and hasn't been taken off.", "known_errors": "The main method was set against measurements of B, C, N or O in compounds: 1 of its activation energies was off by 8% (0.17 eV too high). That had too few cases for a verdict. Any other quantity here is unchecked. In tests, a still finer mesh moved barriers by up to 0.04 eV (3%) in eight cases, harder datasets at 600 eV by up to 0.01 eV (1%) in six, and a self-consistent density by as much in five. The fine mesh's own correction can be 0.2 eV (about 10%), so the path that the coarse one chose may not be quite the lowest. The cell's size wasn't tested. Relaxation volumes come from the coarse mesh, and were up to 12% off for five interstitials, and probably about 20% for copper's vacancy, though one doubtful test gave 50%. A hop that seemed to lie well under the highest had only one single point, which can miss its top.", "host": {"name": "TiN", "structure": "rock salt", "space_group": "Fm-3m (225)", "r²SCAN lattice constants, Å": [4.239, 4.239, 4.239], "r²SCAN bulk modulus, under a uniform stretch with no relaxation, GPa": 293, "supercell": "128 sites, about 12 Å or more from their images", "formation energy, eV per atom": {"r²SCAN": -1.93, "r²SCAN+rVV10": -2.02, "PBEsol": -1.93, "RPBE": -1.51}, "r²SCAN mean Bader charges, e": {"Ti": 1.81, "N": -1.81}}, "traps": "In r²SCAN, the N vacancy binds this guest by 7.12 eV. In r²SCAN, the Ti vacancy binds this guest by 1.20 eV. That vacancy isn't a plain one: with the guest a host atom leaves its site. With vacancies in equilibrium, r²SCAN has at most about 10^-29 of the guests as interstitials at 400 °C. So a measured diffusivity would be that much lower, unless the guest moves faster with vacancies, which wasn't calculated. Such traps lower the effective diffusivity, but not the steady permeation by interstitials.", "values": {"migration barrier in all three dimensions, eV": {"static": {"r²SCAN": 1.95, "r²SCAN+rVV10": 1.94, "PBEsol": 1.53, "RPBE": 1.71}, "with zero-point energies": {"r²SCAN": 1.93, "r²SCAN+rVV10": 1.91, "PBEsol": 1.5, "RPBE": 1.69}}, "agreement": "r²SCAN, r²SCAN+rVV10, PBEsol and RPBE put the lowest static barrier from 1.53 to 1.95 eV, a spread of 22% of r²SCAN's value.", "diffusivity": {"log₁₀ D, with D in m²/s": {"100 °C": {"r²SCAN": -33.2, "r²SCAN+rVV10": -33.0, "PBEsol": -27.5, "RPBE": -29.9}, "400 °C": {"r²SCAN": -21.5, "r²SCAN+rVV10": -21.4, "PBEsol": -18.3, "RPBE": -19.7}, "800 °C": {"r²SCAN": -16.1, "r²SCAN+rVV10": -16.0, "PBEsol": -14.1, "RPBE": -15.0}}, "activation energy at 400 °C, eV": {"r²SCAN": 1.94, "r²SCAN+rVV10": 1.92, "PBEsol": 1.52, "RPBE": 1.69}, "log₁₀ D₀ at 400 °C, with D₀ in m²/s": {"r²SCAN": -7.0, "r²SCAN+rVV10": -7.0, "PBEsol": -6.9, "RPBE": -7.0}}, "log₁₀ of the permeability, in atoms m⁻¹ s⁻¹": {"under CH₄ and H₂": {"100 °C": {"r²SCAN": -87.2, "r²SCAN+rVV10": -86.5, "PBEsol": -82.5, "RPBE": -81.2}, "400 °C": {"r²SCAN": -35.9, "r²SCAN+rVV10": -35.5, "PBEsol": -33.3, "RPBE": -32.6}, "800 °C": {"r²SCAN": -11.9, "r²SCAN+rVV10": -11.6, "PBEsol": -10.3, "RPBE": -9.8}}}}, "the lowest form, in r²SCAN": {"form": "The guest is on a site of N, 0.06 Å from its centre. An atom of N (1.4 Å from the guest) lies off the sites, or shares one.", "guest's nearest atoms' distances, Å": {"N": [1.37]}, "guest's Bader charge, e": -0.81, "guest's Bader volume, Å³": 9.6, "quanta of the guest's vibrations, meV": [64, 64, 117], "relaxation volume, Å³": 12.0, "strain energy of the fixed cell, eV": 0.11, "atoms around the guest (x y z from it, Å)": "N -0.79 0.79 -0.79; Ti -0.02 -2.12 -0.02; Ti -0.02 0.02 2.12; Ti 2.12 0.02 -0.02; Ti -2.29 -0.05 0.05; Ti 0.05 -0.05 -2.29; Ti 0.05 2.29 0.05; N 2.09 0.04 2.09; N 2.09 -2.09 -0.04; N -0.04 -2.09 2.09; N -0.03 2.18 2.10; N -0.03 -2.10 -2.18; N 2.10 2.18 -0.03; N 2.10 0.03 -2.18; N -2.18 -2.10 -0.03; N -2.18 0.03 2.10; N -2.29 -0.07 -2.29; N -2.29 2.29 0.07; N 0.07 2.29 -2.29"}, "the highest saddle for travel in all three dimensions, in r²SCAN": {"on a hop in which": "the guest moves 0.51 Å", "form": "The guest lies 1.5 Å from the nearest site, which is one of N.", "guest's nearest atoms' distances, Å": {"N": [1.4, 1.7]}, "guest's Bader charge, e": -0.23, "guest's Bader volume, Å³": 6.1, "quanta of the guest's vibrations across the path, meV": [97, 101], "relaxation volume, Å³": 10.3, "strain energy of the fixed cell, eV": 0.08, "atoms around the guest (x y z from it, Å)": "N 0.89 -0.89 0.61; N -1.10 1.10 0.68; Ti -1.38 -1.18 0.63; Ti 1.18 1.38 0.63; Ti -1.02 1.02 -1.51; Ti 0.97 -0.97 -1.63; N -1.26 -1.11 -1.66; N 1.11 1.26 -1.66; Ti 0.99 -0.99 2.76; N 1.01 1.16 2.70; N -1.16 -1.01 2.70; Ti -1.14 1.14 2.73; Ti 0.98 -3.13 0.57; Ti 3.13 -0.98 0.57; N 3.18 1.16 0.58; N -1.16 -3.18 0.58; Ti -3.25 1.13 0.57; Ti -1.13 3.25 0.57"}, "path": {"about": "These hops can be repeated without end, with any steps between forms that differ by under 0.35 Å, which are taken to have no barrier and aren't listed. Energies here are r²SCAN's with the quicker settings, which can be 0.1 eV or more off, over form A, which is the lowest. A form with no energy wasn't fully relaxed in DFT, and its shape may be a learned potential's.", "forms": {"A": {"energy, eV": 0.0, "form": "The guest is on a site of N, 0.06 Å from its centre. An atom of N (1.4 Å from the guest) lies off the sites, or shares one.", "guest's nearest atoms' distances, Å": {"N": [1.37]}}, "B": {"energy, eV": null, "form": "The guest lies 1.25 Å from the nearest site, which is one of N.", "guest's nearest atoms' distances, Å": {"N": [1.35]}}, "C": {"energy, eV": null, "form": "The guest lies 1.59 Å from the nearest site, which is one of Ti.", "guest's nearest atoms' distances, Å": {"N": [1.43, 1.43]}}}, "hops": [{"from": "A", "to": "B", "top, eV": null, "note": "No saddle was shown to join these forms. The path is a learned potential's or a straight one, which DFT checked only by single points."}, {"from": "B", "to": "C", "in which": "the guest moves 0.51 Å", "top, eV": 1.86}, {"from": "C", "to": "B", "in which": "the guest moves 0.51 Å", "top, eV": 1.86}, {"from": "B", "to": "A", "top, eV": null, "note": "No saddle was shown to join these forms. The path is a learned potential's or a straight one, which DFT checked only by single points."}]}, "run_times": ["a perfect crystal, relaxed in r²SCAN in VASP, 4 runs (2 atoms): 68 to 251 s each on 32 vCPUs (AMD EPYC).", "a perfect crystal, relaxed in PBEsol in VASP, 3 runs (2 atoms): 49 to 151 s each on 32 vCPUs (AMD EPYC).", "a perfect crystal, relaxed in RPBE in VASP, 3 runs (2 atoms): 35 to 138 s each on 32 vCPUs (AMD EPYC, Intel Xeon).", "a perfect crystal, relaxed in r²SCAN+rVV10 in VASP, 3 runs (2 atoms): 68 to 262 s each on 32 vCPUs (AMD EPYC).", "a reference gas, relaxed in r²SCAN in VASP, with its vibrations, 3 runs (2 to 5 atoms): 197 to 443 s each on 16 vCPUs (AMD EPYC).", "a reference gas, relaxed in PBEsol in VASP, with its vibrations, 3 runs (2 to 5 atoms): 131 to 223 s each on 16 vCPUs (AMD EPYC).", "a reference gas, relaxed in RPBE in VASP, with its vibrations, 3 runs (2 to 5 atoms): 90 to 269 s each on 16 vCPUs (AMD EPYC, Intel Xeon).", "a reference gas, relaxed in r²SCAN+rVV10 in VASP, with its vibrations, 3 runs (2 to 5 atoms): 550 to 2,214 s each on 16 vCPUs (AMD EPYC).", "single points in r²SCAN and r²SCAN+rVV10 in VASP, with Bader charges by critic2, and r²SCAN's levels on the fine mesh, 4 runs (128 to 129 atoms): 3,887 to 7,876 s each on 32 vCPUs (AMD EPYC, Intel Xeon).", "a PBEsol single point in VASP, on the coarse mesh, 4 runs (128 to 129 atoms): 837 to 1,165 s each on 16 vCPUs (AMD EPYC, Intel Xeon).", "a RPBE single point in VASP, on the coarse mesh, 4 runs (128 to 129 atoms): 903 to 1,580 s each on 16 vCPUs (AMD EPYC, Intel Xeon).", "a search for forms and paths with the learned potential PET-OMat-S 1.0, which only proposes structures (129 atoms): 4,258 s on 8 vCPUs (AMD EPYC).", "a search for forms and paths with the learned potential PET-MAD-S 1.6, which only proposes structures (129 atoms): 5,909 s on 8 vCPUs (AMD EPYC).", "the choice of the next runs, with any further paths from the learned potential PET-OMat-S 1.0, 15 runs: 2 to 9 s each on 4 vCPUs (AMD EPYC, Intel Xeon).", "a r²SCAN single point in VASP, to screen a proposed structure, 57 runs (129 atoms): 616 to 1,767 s each on 16 vCPUs (AMD EPYC, Intel Xeon).", "a r²SCAN relaxation in VASP, with the guest's force constants, 4 runs (129 atoms): 2,072 to 3,996 s each on 32 vCPUs (AMD EPYC, Intel Xeon).", "a r²SCAN search for a saddle in VASP, with the guest's force constants and a descent to its ends, 5 runs (129 atoms): 2,120 to 7,402 s each on 32 vCPUs (AMD EPYC, Intel Xeon).", "a r²SCAN search for a saddle in VASP, from an elastic band, with the guest's force constants and a descent to its ends, 3 runs (129 atoms): 8,183 to 14,423 s each on 32 vCPUs (AMD EPYC, Intel Xeon).", "PBEsol single points in VASP, with and without spin, 2 runs (129 atoms): 1,573 to 2,288 s each on 16 vCPUs (AMD EPYC, Intel Xeon)."]}